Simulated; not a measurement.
{"formula": "Rb2MgNiF6", "space_group": "P4/mmm", "property": "altermagnetism and spin splitting", "method": {"name": "r²SCAN+U (U = 2.4 eV on Ni)", "program": "dft", "known_error": "Its classing of a given order agreed with a second analysis for all 137 antiferromagnets in our tests, so it is as sure as the calculated order and structure."}, "notes": ["The remaining notes are on the crystal's structure and ground state.", "In our tests on five chlorides and bromides, the gap in r²SCAN with a U was up to 1.5 eV too narrow. We have tested no fluoride, whose gap may be several eV too narrow.", "r²SCAN+U can choose the wrong magnetic order, or give one to a crystal that really has none."], "structure": {"cell": {"a": 5.749, "c": 4.072}, "sites": [["Rb", "2e", 0, 0.5, 0.5], ["Mg", "1a", 0, 0, 0], ["Ni", "1c", 0.5, 0.5, 0], ["F", "1b", 0, 0, 0.5], ["F", "1d", 0.5, 0.5, 0.5], ["F", "4j", 0.2486, 0.2486, 0]], "relaxed_in": "r²SCAN+U (U = 2.4 eV on Ni)", "starting_structure": "a calculated one, made by putting other elements into a structure from the Materials Project or the Crystallography Open Database and relaxing it with the learned potential PET-OMat"}, "values": {"is_altermagnet": false, "largest_spin_moment_within_a_sphere_μB": 1.76}, "ground_state": {"method": "r²SCAN+U", "program": "dft", "energy_above_hull_meV_per_atom": 1, "magnetic_order": "antiferromagnetic"}, "notes_on_the_results": {"notes": ["In the calculated order, spins are opposed in all of the Ni–Ni pairs at 4.07 Å and in all at 5.75 Å. The real crystal's pattern can be another.", "It isn't an altermagnet, since a translation takes one spin's atoms to the other's, which makes the two spins' bands the same at every k-point. None of the orders that were searched is one."]}}